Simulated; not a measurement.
{"formula": "Ni6PtB3", "space_group": "P2_1/m", "property": "electric field gradients and quadrupole couplings", "method": {"name": "r²SCAN", "program": "our DFT code", "known_error": "These runs use's own PAW data, which differ from the ground state's."}, "notes": ["The gradients are for atoms at rest. Vzz is the tensor's principal value of largest size. A coupling is the size of eQVzz/h, for the isotope's tabulated quadrupole moment Q (Stone, IAEA, INDC(NDS)-0833, 2021). A site's number counts its element's sites in the structure's order.", "Spin–orbit coupling is left out, which can move the gradients at and beside Pt. In our tests it moved some heavy elements' by next to nothing, and Bi's in Bi₂Se₃ by over half.", "We haven't compared a gradient at Pt with measurement, so the known error doesn't cover it."], "structure": {"cell": {"a": 7.831, "b": 3.031, "c": 8.295, "beta": 93.46}, "sites": [["Ni", "2e", 0.0579, 0.25, 0.4074], ["Ni", "2e", 0.1207, 0.25, 0.9514], ["Ni", "2e", 0.3506, 0.25, 0.5424], ["Ni", "2e", 0.6241, 0.25, -0.0004], ["Ni", "2e", 0.7796, 0.25, 0.2652], ["Ni", "2e", 0.8325, 0.25, 0.7887], ["Pt", "2e", 0.4482, 0.25, 0.26], ["B", "2e", 0.007, 0.25, 0.1653], ["B", "2e", 0.3808, 0.25, 0.8339], ["B", "2e", 0.8016, 0.25, 0.5184]], "relaxed_in": "r²SCAN", "starting_structure": "a calculated one from the Alexandria database"}, "values": {"sites": {"Ni1": {"Vzz_1e21_V_per_m2": -3.64, "asymmetry": 0.3, "isotope": "61Ni", "quadrupole_coupling_size_MHz": 14.3, "highest_NQR_line_MHz": 7.24}, "Ni2": {"Vzz_1e21_V_per_m2": 1.71, "asymmetry": 0.73, "isotope": "61Ni", "quadrupole_coupling_size_MHz": 6.71, "highest_NQR_line_MHz": 3.64}, "Ni3": {"Vzz_1e21_V_per_m2": -2.01, "asymmetry": 0.76, "isotope": "61Ni", "quadrupole_coupling_size_MHz": 7.86, "highest_NQR_line_MHz": 4.29}, "Ni4": {"Vzz_1e21_V_per_m2": -2.14, "asymmetry": 0.02, "isotope": "61Ni", "quadrupole_coupling_size_MHz": 8.39, "highest_NQR_line_MHz": 4.19}, "Ni5": {"Vzz_1e21_V_per_m2": -4.62, "asymmetry": 0.42, "isotope": "61Ni", "quadrupole_coupling_size_MHz": 18.1, "highest_NQR_line_MHz": 9.31}, "Ni6": {"Vzz_1e21_V_per_m2": 1.63, "asymmetry": 0.62, "isotope": "61Ni", "quadrupole_coupling_size_MHz": 6.38, "highest_NQR_line_MHz": 3.39}, "Pt": {"Vzz_1e21_V_per_m2": -9.04, "asymmetry": 0.49, "Vzz_axis": "at 86° to its shortest bond (to B)"}, "B1": {"Vzz_1e21_V_per_m2": 0.06, "asymmetry": 0.54, "isotope": "11B", "quadrupole_coupling_size_MHz": 0.063, "highest_NQR_line_MHz": 0.033}, "B2": {"Vzz_1e21_V_per_m2": -0.35, "asymmetry": 0.52, "isotope": "11B", "quadrupole_coupling_size_MHz": 0.344, "highest_NQR_line_MHz": 0.18}, "B3": {"Vzz_1e21_V_per_m2": 0.93, "asymmetry": 0.34, "isotope": "11B", "quadrupole_coupling_size_MHz": 0.912, "highest_NQR_line_MHz": 0.464}}}, "ground_state": {"method": "r²SCAN", "program": "our DFT code", "energy_above_hull_meV_per_atom": 77, "magnetic_order": "none"}, "notes_on_the_results": {"notes": ["By Löwdin's projections in our DFT code, Pt's d orbitals hold 8.96 electrons, and dxy + dx²−y² − (dxz + dyz)/2 − dz² is −0.16, with z along the axis of Vzz. These counts move charge from anions to cations, so they compare only between sites with like neighbours, and to about 0.03 electron. A positive imbalance makes Vzz more positive, but uneven p orbitals, which aren't counted, often outweigh it.", "The gradient at Pt is what is left of large parts that cancel.", "The gradient at Ni1, Ni2, Ni3, Ni4, Ni5 and Ni6 is less sure than the known error says. In our repeats of gradients over 0.3 × 10²¹ V/m² that passed our other checks, our DFT code's and VASP's sizes differed by over a quarter at 17 of 48 sites of Ni, against 4% of the sites of most other elements.", "At Ni1, Ni2, Ni3, Ni4, Ni5, Ni6, B1, B2 and B3, a coarser mesh of k-points may change the gradient by up to a quarter, or by 0.04 × 10²¹ V/m² where it is small."]}, "run_times": {"this_property": ["Our DFT code, r²SCAN single point with electric field gradients (20 atoms, 960 k-points): 1.7 min on 16 vCPUs (Intel Xeon).", "Our DFT code, r²SCAN single point with electric field gradients on a coarser k-mesh as a check (20 atoms, 448 k-points): 2.0 min on 4 vCPUs (Intel Xeon).", "Our DFT code, r²SCAN single point (20 atoms, 448 k-points): 89 s on 16 vCPUs (Intel Xeon).", "Together these used 59 vCPU-minutes."]}}